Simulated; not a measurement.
{"formula": "ZrGeMoO6", "space_group": "P4_2nm", "property": "orbital make-up of the electronic states", "method": {"name": "r²SCAN+U (U = 2.7 eV on Mo), with Löwdin's projections of the states", "program": "our DFT code", "known_error": "In our tests on eleven compounds of Cr to Ni, VASP's U, which acts on other orbitals than our DFT code's, gave the d states 1 to 9 points more of the valence edge, in one made the lowest empty state another band's, and moved the d states' centre up by up to 0.4 eV and the anion's p down by up to 0.6 in the five where those were compared, while another choice of orbitals often changes a share by 10 to 60% of itself."}, "notes": ["Our DFT code projects the states on free atoms' orbitals, made orthogonal by Löwdin's method, and our own script averages over energy, so counts and shares are approximate.", "A shell's centre is the mean energy of the middle 80% of its filled states, over all its element's atoms, and its marks are the means around their 10% and 90% points. Its count includes its share of the bonds, so a formally empty shell has one too.", "What a shell has below the lowest energy that is counted, as in the 2s bands of N, O and F, is left out, so its count can be short.", "Energies are from the valence-band top, and states are counted down to −12 eV, or −17 for Ge 4s. A shell may have gaps between its marks, so its centre is a mean and needn't be a level. Weight in a distant band can pull a mark far out, and the centre too.", "The U lowers the filled states of the shell that it acts on and raises the empty ones, so these figures depend on its size.", "The shares of the highest filled and the lowest empty state are means over any states that are degenerate with them. Those within 0.3 eV can differ, since a flatter band nearby can outweigh that state.", "The rest of the states lies in shells that aren't named, such as most elements' outer s, or in no orbital, as between the atoms. Most metals' empty p shells aren't projected on, so their neighbours' counts and shares take in part of that weight.", "The remaining notes are on the crystal's structure and ground state.", "The gap in r²SCAN+U may be too narrow, but a U on Mo or W can also open a gap in a crystal that is really a metal.", "r²SCAN+U can choose the wrong magnetic order, or give one to a crystal that really has none."], "caution": "The crystal's structure or ground state is in some doubt; see the notes after the results.", "values": {"filled_shells": {"Zr 4d": {"electrons_per_atom": 1.7, "centre_eV": -4.51, "lower_mark_eV": -6.8, "upper_mark_eV": -2.3}, "Ge 4s": {"electrons_per_atom": 0.6, "centre_eV": -8.68, "lower_mark_eV": -9.0, "upper_mark_eV": -5.2}, "Ge 4p": {"electrons_per_atom": 0.9, "centre_eV": -5.9, "lower_mark_eV": -6.9, "upper_mark_eV": -3.5}, "Mo 4d": {"electrons_per_atom": 3.7, "centre_eV": -3.72, "lower_mark_eV": -6.6, "upper_mark_eV": -0.3}, "O 2p": {"electrons_per_atom": 4.9, "centre_eV": -3.73, "lower_mark_eV": -6.5, "upper_mark_eV": -1.8}}, "shares_within_0.3_eV_of_the_valence_band_top_percent": {"Mo 4d": 49, "O 2p": 44, "Zr 4d": 3, "Ge 4p": 1, "Ge 4s": 1, "the rest": 3}, "shares_within_0.3_eV_of_the_conduction_band_bottom_percent": {"Mo 4d": 68, "O 2p": 23, "Zr 4d": 6, "the rest": 3}, "shares_of_the_highest_filled_state_percent": {"Mo 4d": 49, "O 2p": 45, "Zr 4d": 2, "Ge 4p": 1, "the rest": 2}, "shares_of_the_lowest_empty_state_percent": {"Mo 4d": 68, "O 2p": 20, "Zr 4d": 8, "Ge 4s": 1, "Ge 4p": 1, "the rest": 3}}, "structure": {"cell": {"a": 4.662, "c": 9.286}, "sites": [["Zr", "2a", 0, 0, 0], ["Ge", "2a", 0, 0, 0.3377], ["Mo", "2a", 0, 0, 0.6719], ["O", "4c", 0.1856, 0.1856, 0.4945], ["O", "4c", 0.1943, 0.1943, 0.1827], ["O", "4c", 0.2125, 0.2125, 0.8356]], "relaxed_in": "r²SCAN+U (U = 2.7 eV on Mo)", "starting_structure": "a calculated one from the Alexandria database"}, "ground_state": {"method": "r²SCAN+U", "program": "our DFT code", "energy_above_hull_meV_per_atom": 95, "magnetic_order": "antiferromagnetic"}, "notes_on_the_results": {"notes": ["The remaining notes are on the crystal's structure and ground state.", "The electrons with a U may settle in several states, and this is the lowest that a search found in this cell."]}, "run_times": {"this_property": ["Our DFT code, r²SCAN+U single point with density of states (36 atoms, 4×4×4 k-mesh, 9×9×9 k-mesh for the density of states, spin-polarised): 83 s on 16 vCPUs (AMD EPYC)."]}}